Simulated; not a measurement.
{"formula": "C11H10CrO3", "space_group": "P2_1/m", "property": "electric field gradients and quadrupole couplings", "method": {"name": "r²SCAN+rVV10", "program": "dft", "known_error": "In our tests on 74 crystals, 83 quadrupole couplings of various elements lay typically 10% from the measured ones, and within 25% four times in five, though small ones can be far off."}, "notes": ["The gradients are for atoms at rest. Vzz is the tensor's principal value of largest size. A coupling is the size of eQVzz/h, for the isotope's tabulated quadrupole moment Q (Stone, IAEA, INDC(NDS)-0833, 2021). A site's number counts its element's sites in the structure's order.", "Our tests had no ²H. Where water or a CH₃, NH₃ or NH₄ group turns, a measured coupling is an average, and can be far smaller.", "The remaining notes are on the crystal's structure and ground state.", "In a crystal of molecules, the gap in r²SCAN+rVV10 was typically 35 to 45% narrower than by G₀W₀ in our tests."], "caution": "Some of these results are doubtful; see the notes after them.", "values": {"sites": {"Cr": {"Vzz_1e21_V_per_m2": 3.67, "asymmetry": 0.1, "isotope": "53Cr", "quadrupole_coupling_size_MHz": 13.3, "highest_NQR_line_MHz": 6.66}, "H1": {"Vzz_1e21_V_per_m2": 2.79, "asymmetry": 0.08, "isotope": "2H", "quadrupole_coupling_size_MHz": 0.193, "highest_NQR_line_MHz": 0.148}, "H2": {"Vzz_1e21_V_per_m2": 2.83, "asymmetry": 0.05, "isotope": "2H", "quadrupole_coupling_size_MHz": 0.196, "highest_NQR_line_MHz": 0.149}, "H3": {"Vzz_1e21_V_per_m2": 2.77, "asymmetry": 0.04, "isotope": "2H", "quadrupole_coupling_size_MHz": 0.192, "highest_NQR_line_MHz": 0.145}, "H4": {"Vzz_1e21_V_per_m2": 2.82, "asymmetry": 0.07, "isotope": "2H", "quadrupole_coupling_size_MHz": 0.195, "highest_NQR_line_MHz": 0.15}, "H5": {"Vzz_1e21_V_per_m2": 2.79, "asymmetry": 0.03, "isotope": "2H", "quadrupole_coupling_size_MHz": 0.193, "highest_NQR_line_MHz": 0.146}, "H6": {"Vzz_1e21_V_per_m2": 2.82, "asymmetry": 0.04, "isotope": "2H", "quadrupole_coupling_size_MHz": 0.195, "highest_NQR_line_MHz": 0.148}, "C1": {"Vzz_1e21_V_per_m2": 2.52, "asymmetry": 0.15}, "C2": {"Vzz_1e21_V_per_m2": 3.55, "asymmetry": 0.13}, "C3": {"Vzz_1e21_V_per_m2": -6.33, "asymmetry": 0.08}, "C4": {"Vzz_1e21_V_per_m2": 3.57, "asymmetry": 0.03}, "C5": {"Vzz_1e21_V_per_m2": 2.55, "asymmetry": 0.15}, "C6": {"Vzz_1e21_V_per_m2": 1.04, "asymmetry": 0.18}, "C7": {"Vzz_1e21_V_per_m2": -6.16, "asymmetry": 0.05}, "O1": {"Vzz_1e21_V_per_m2": -0.65, "asymmetry": 0.8, "Vzz_axis": "along b", "isotope": "17O", "quadrupole_coupling_size_MHz": 0.4, "highest_NQR_line_MHz": 0.109}, "O2": {"Vzz_1e21_V_per_m2": -0.72, "asymmetry": 0.45, "Vzz_axis": "at 84° to its shortest bond (to C)", "isotope": "17O", "quadrupole_coupling_size_MHz": 0.445, "highest_NQR_line_MHz": 0.129}}}, "structure": {"cell": {"a": 5.987, "b": 12.595, "c": 6.636, "beta": 98.72}, "sites": [["Cr", "2e", 0.0681, 0.25, 0.0038], ["H", "2e", 0.3884, 0.25, 0.4048], ["H", "2e", 0.5884, 0.25, 0.0751], ["H", "4f", 0.1621, 0.5122, 0.2258], ["H", "4f", 0.2147, 0.5789, 0.8447], ["H", "4f", 0.2004, 0.0217, 0.4873], ["H", "4f", 0.4055, 0.0588, 0.3369], ["C", "2e", 0.2122, 0.25, 0.3366], ["C", "2e", 0.7613, 0.25, 0.1512], ["C", "2e", 0.8719, 0.25, 0.7654], ["C", "4f", 0.1015, 0.1519, 0.289], ["C", "4f", 0.1274, 0.6528, 0.8028], ["C", "4f", 0.2244, 0.0494, 0.336], ["C", "4f", 0.2425, 0.1518, 0.9032], ["O", "2e", 0.7415, 0.25, 0.6174], ["O", "4f", 0.3624, 0.0912, 0.8412]], "relaxed_in": "r²SCAN+rVV10", "starting_structure": "a measured one from the Crystallography Open Database"}, "ground_state": {"method": "r²SCAN+rVV10", "program": "dft", "energy_above_hull_meV_per_atom": 266, "magnetic_order": "none"}, "notes_on_the_results": {"notes": ["By Löwdin's projections, O1's p orbital along the axis of Vzz holds 1.53 electrons, and the two across it 1.54 each on average; O2's p orbital along the axis of Vzz holds 1.54 electrons, and the two across it 1.54 each on average. These counts move charge from anions to cations, so they compare only between sites with like neighbours, and to about 0.03 electron. In our tests an imbalance of under 0.2 electron followed the gradient poorly.", "Where the asymmetry is near 1, Vzz's sign and axis say little.", "The remaining notes are on the crystal's structure and ground state.", "Its volume ends 5% smaller than in the measured structure from which it began. The calculation leaves out thermal and zero-point expansion."]}, "run_times": {"this_property": ["r²SCAN+rVV10 single point with electric field gradients (50 atoms, 80 k-points): 16 s on 16 vCPUs (AMD EPYC).", "r²SCAN+rVV10 single point (50 atoms, 80 k-points): 17 s on 16 vCPUs (AMD EPYC).", "Together these used 8.8 vCPU-minutes."]}}